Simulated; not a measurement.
{"material": "amorphous Ga₁O₀.₉₁N₀.₃₉ on GaN", "family": "amorphous insulators on GaN and silicon carbide", "design": {"channel": "GaN", "host": "Ga", "guest": null, "share": 0.2, "nitrogen": 0.3}, "what": "one periodic stack of amorphous Ga₁O₀.₉₁N₀.₃₉ and GaN(0001), with two interfaces", "formula": "Ga180H18N146O60", "method": "Quenched from the melt with the learned potential PET-MAD, and partly relaxed in r²SCAN with the channel's inner planes held. The barriers use this stack's line-up, HSE06 edges for the channel, and dielectric-dependent PBE0 edges for the vibrating glass. The channel is two mirrored halves, whose backs are capped with hydrogen and face each other across a gap.", "check_against_measurements": {"summary": "Barriers for holes were compared with 18 photoemission values from three groups, mostly of simple oxides on GaN. A change of insulator within one group's values was 0.63 eV off, against 1.03 eV for predicting no change, but among the metal oxides alone it was hardly better than predicting no change. Barriers for electrons failed the same check (1.6 eV off, no better than no change), and oxynitrides, the interface's own dipole and the other properties are unchecked.", "properties": {"barrier for holes": {"bar": "missed, with an error in a change of 0.63 eV, where 0.5 was allowed and predicting no change gives 1.03", "least_change_taken_as_resolved": "0.65 eV"}}, "failed": {"barrier for electrons": "an error in a change of 1.63 eV, against a bar of 0.50 and 1.60 for predicting no change"}}, "known_limit": "Against 12 measured cases on GaN and SiC, ten of this method's conduction edges were within about 0.8 eV, as often high as low. MgO's was about 3 eV too low, and that of an oxide of Al and Ti 1.5 eV too high. So a change in the barrier for electrons between insulators was no better than predicting none.", "caveats": ["By our own rule, a cell is partly crystallised if its cations' strongest Bragg peak is over half a perfect crystal's. Glassy ones have 0.15 to 0.4 of it, and some lie between.", "The hybrid's gaps of these glasses can miss those of real films by about 2 eV either way. Silica's is 9.9 eV against a measured 8.9 (Afanas'ev and Stesmans, 2000), and MgO's barriers on GaN are 2.3 eV for holes and 0.1 for electrons, against a measured 1.2 and 2.8 (Supardan and colleagues, 2019)."], "against_photoemission": "This very pair wasn't compared. In the check's Ga₂O₃ on GaN, the insulator's conduction edge over the channel's valence edge is 0.38 eV below one group's measured value, and the barrier for holes is within 0.1 eV of one group's measured value. Nitrogen moves the valence edge, and this design may miss by another amount.", "quench_ps": 13.8, "partly_crystallised": false, "strongest_bragg_peak_of_the_cations": 0.291, "barriers_ev": {"electrons": 0.571, "holes": -0.394}, "r2scan_gap_at_one_k_point_ev": 0.351, "largest_force_left_ev_angstrom": 0.054, "structure_from_learned_potential": {"lattice_angstrom": [[9.567, 5.524, 0.0], [-9.567, 5.524, 0.0], [0.0, 0.0, 48.504]], "sites_fractional": [["Ga", 0.0022, 0.5024, 0.5765], ["Ga", 0.1676, 0.8345, 0.5771], ["Ga", 0.9993, 0.0016, 0.5721], ["Ga", 0.1623, 0.3337, 0.5788], ["Ga", 0.3358, 0.6711, 0.5761], ["Ga", 0.3324, 0.1669, 0.5767], ["Ga", 0.4956, 0.4991, 0.5798], ["Ga", 0.6621, 0.8317, 0.5797], ["Ga", 0.4968, 0.0019, 0.5785], ["Ga", 0.6682, 0.3368, 0.5786], ["Ga", 0.8299, 0.6641, 0.5785], ["Ga", 0.8277, 0.1658, 0.5785], ["N", 0.1671, 0.6693, 0.5638], ["N", 0.3313, 0.0013, 0.5643], ["N", 0.1655, 0.1697, 0.5647], ["N", 0.3291, 0.4985, 0.5655], ["N", 0.5019, 0.8385, 0.5643], ["N", 0.5001, 0.3346, 0.5657], ["N", 0.6633, 0.6651, 0.5662], ["N", 0.831, 0.9998, 0.5659], ["N", 0.6642, 0.168, 0.5652], ["N", 0.8337, 0.5013, 0.5646], ["N", 0.998, 0.8333, 0.5657], ["N", 0.9967, 0.3304, 0.5652], ["Ga", 0.1669, 0.6668, 0.5241], ["Ga", 0.3339, 0.0, 0.5244], ["Ga", 0.168, 0.1687, 0.5239], ["Ga", 0.3331, 0.4997, 0.525], ["Ga", 0.5005, 0.8345, 0.5246], ["Ga", 0.501, 0.3343, 0.5251], ["Ga", 0.6657, 0.6662, 0.5255], ["Ga", 0.8309, 0.9998, 0.5245], ["Ga", 0.666, 0.1669, 0.525], ["Ga", 0.833, 0.4997, 0.5246], ["Ga", 0.9997, 0.8316, 0.5242], ["Ga", 0.9997, 0.3328, 0.5248], ["N", 0.0, 0.5, 0.5117], ["N", 0.1667, 0.8333, 0.5117], ["N", 0.0, 0.0, 0.5117], ["N", 0.1667, 0.3333, 0.5117], ["N", 0.3333, 0.6667, 0.5117], ["N", 0.3333, 0.1667, 0.5117], ["N", 0.5, 0.5, 0.5117], ["N", 0.6667, 0.8333, 0.5117], ["N", 0.5, 0.0, 0.5117], ["N", 0.6667, 0.3333, 0.5117], ["N", 0.8333, 0.6667, 0.5117], ["N", 0.8333, 0.1667, 0.5117], ["Ga", 0.0, 0.5, 0.4714], ["Ga", 0.1667, 0.8333, 0.4714], ["Ga", 0.0, 0.0, 0.4714], ["Ga", 0.1667, 0.3333, 0.4714], ["Ga", 0.3333, 0.6667, 0.4714], ["Ga", 0.3333, 0.1667, 0.4714], ["Ga", 0.5, 0.5, 0.4714], ["Ga", 0.6667, 0.8333, 0.4714], ["Ga", 0.5, 0.0, 0.4714], ["Ga", 0.6667, 0.3333, 0.4714], ["Ga", 0.8333, 0.6667, 0.4714], ["Ga", 0.8333, 0.1667, 0.4714], ["N", 0.1667, 0.6667, 0.4582], ["N", 0.3333, 1.0, 0.4582], ["N", 0.1667, 0.1667, 0.4582], ["N", 0.3333, 0.5, 0.4582], ["N", 0.5, 0.8333, 0.4582], ["N", 0.5, 0.3333, 0.4582], ["N", 0.6667, 0.6667, 0.4582], ["N", 0.8333, 1.0, 0.4582], ["N", 0.6667, 0.1667, 0.4582], ["N", 0.8333, 0.5, 0.4582], ["N", 0.0, 0.8333, 0.4582], ["N", 1.0, 0.3333, 0.4582], ["Ga", 0.1667, 0.6667, 0.4178], ["Ga", 0.3333, 1.0, 0.4178], ["Ga", 0.1667, 0.1667, 0.4178], ["Ga", 0.3333, 0.5, 0.4178], ["Ga", 0.5, 0.8333, 0.4178], ["Ga", 0.5, 0.3333, 0.4178], ["Ga", 0.6667, 0.6667, 0.4178], ["Ga", 0.8333, 1.0, 0.4178], ["Ga", 0.6667, 0.1667, 0.4178], ["Ga", 0.8333, 0.5, 0.4178], ["Ga", 0.0, 0.8333, 0.4178], ["Ga", 1.0, 0.3333, 0.4178], ["N", 0.0, 0.5, 0.4046], ["N", 0.1667, 0.8333, 0.4046], ["N", 0.0, 0.0, 0.4046], ["N", 0.1667, 0.3333, 0.4046], ["N", 0.3333, 0.6667, 0.4046], ["N", 0.3333, 0.1667, 0.4046], ["N", 0.5, 0.5, 0.4046], ["N", 0.6667, 0.8333, 0.4046], ["N", 0.5, 0.0, 0.4046], ["N", 0.6667, 0.3333, 0.4046], ["N", 0.8333, 0.6667, 0.4046], ["N", 0.8333, 0.1667, 0.4046], ["Ga", 0.0, 0.5, 0.3643], ["Ga", 0.1667, 0.8333, 0.3643], ["Ga", 0.0, 0.0, 0.3643], ["Ga", 0.1667, 0.3333, 0.3643], ["Ga", 0.3333, 0.6667, 0.3643], ["Ga", 0.3333, 0.1667, 0.3643], ["Ga", 0.5, 0.5, 0.3643], ["Ga", 0.6667, 0.8333, 0.3643], ["Ga", 0.5, 0.0, 0.3643], ["Ga", 0.6667, 0.3333, 0.3643], ["Ga", 0.8333, 0.6667, 0.3643], ["Ga", 0.8333, 0.1667, 0.3643], ["N", 0.1667, 0.6667, 0.3511], ["N", 0.3333, 1.0, 0.3511], ["N", 0.1667, 0.1667, 0.3511], ["N", 0.3333, 0.5, 0.3511], ["N", 0.5, 0.8333, 0.3511], ["N", 0.5, 0.3333, 0.3511], ["N", 0.6667, 0.6667, 0.3511], ["N", 0.8333, 1.0, 0.3511], ["N", 0.6667, 0.1667, 0.3511], ["N", 0.8333, 0.5, 0.3511], ["N", 0.0, 0.8333, 0.3511], ["N", 1.0, 0.3333, 0.3511], ["H", 0.3333, 1.0, 0.3301], ["H", 0.1667, 0.1667, 0.3301], ["H", 0.3333, 0.5, 0.3301], ["H", 0.5, 0.8333, 0.3301], ["H", 0.6667, 0.6667, 0.3301], ["H", 0.6667, 0.1667, 0.3301], ["H", 0.8333, 0.5, 0.3301], ["H", 0.0, 0.8333, 0.3301], ["H", 1.0, 0.3333, 0.3301], ["Ga", 0.0009, 0.4988, 0.0012], ["Ga", 0.1708, 0.833, 0.9989], ["Ga", 0.0031, 0.0011, 0.003], ["Ga", 0.1615, 0.332, 0.0022], ["Ga", 0.3346, 0.6659, 0.9981], ["Ga", 0.3323, 0.1665, 0.0005], ["Ga", 0.5008, 0.4973, 0.9984], ["Ga", 0.6692, 0.8357, 0.9989], ["Ga", 0.4989, 0.0011, 1.0], ["Ga", 0.6717, 0.3423, 0.9993], ["Ga", 0.8376, 0.6701, 0.9997], ["Ga", 0.8283, 0.1688, 0.9982], ["N", 0.1713, 0.6658, 0.0132], ["N", 0.3341, 0.0013, 0.0132], ["N", 0.1683, 0.1687, 0.0146], ["N", 0.3356, 0.5011, 0.0123], ["N", 0.5001, 0.8324, 0.012], ["N", 0.501, 0.3341, 0.0129], ["N", 0.6669, 0.6668, 0.0113], ["N", 0.8333, 0.0029, 0.0123], ["N", 0.6648, 0.1699, 0.0126], ["N", 0.8363, 0.5049, 0.0138], ["N", 0.0022, 0.8332, 0.0138], ["N", 0.9936, 0.3291, 0.0144], ["Ga", 0.1678, 0.6669, 0.0533], ["Ga", 0.3333, 0.9999, 0.0534], ["Ga", 0.1675, 0.1671, 0.0543], ["Ga", 0.3344, 0.5011, 0.0531], ["Ga", 0.4995, 0.8328, 0.0529], ["Ga", 0.5005, 0.3336, 0.0532], ["Ga", 0.6667, 0.6666, 0.0527], ["Ga", 0.8329, 0.001, 0.0532], ["Ga", 0.6668, 0.1675, 0.053], ["Ga", 0.8336, 0.5005, 0.0537], ["Ga", 0.0006, 0.8325, 0.0537], ["Ga", 0.9985, 0.3324, 0.054], ["N", 0.0, 0.5, 0.0667], ["N", 0.1667, 0.8333, 0.0667], ["N", 0.0, 0.0, 0.0667], ["N", 0.1667, 0.3333, 0.0667], ["N", 0.3333, 0.6667, 0.0667], ["N", 0.3333, 0.1667, 0.0667], ["N", 0.5, 0.5, 0.0667], ["N", 0.6667, 0.8333, 0.0667], ["N", 0.5, 0.0, 0.0667], ["N", 0.6667, 0.3333, 0.0667], ["N", 0.8333, 0.6667, 0.0667], ["N", 0.8333, 0.1667, 0.0667], ["Ga", 0.0, 0.5, 0.1071], ["Ga", 0.1667, 0.8333, 0.1071], ["Ga", 0.0, 0.0, 0.1071], ["Ga", 0.1667, 0.3333, 0.1071], ["Ga", 0.3333, 0.6667, 0.1071], ["Ga", 0.3333, 0.1667, 0.1071], ["Ga", 0.5, 0.5, 0.1071], ["Ga", 0.6667, 0.8333, 0.1071], ["Ga", 0.5, 0.0, 0.1071], ["Ga", 0.6667, 0.3333, 0.1071], ["Ga", 0.8333, 0.6667, 0.1071], ["Ga", 0.8333, 0.1667, 0.1071], ["N", 0.1667, 0.6667, 0.1203], ["N", 0.3333, 1.0, 0.1203], ["N", 0.1667, 0.1667, 0.1203], ["N", 0.3333, 0.5, 0.1203], ["N", 0.5, 0.8333, 0.1203], ["N", 0.5, 0.3333, 0.1203], ["N", 0.6667, 0.6667, 0.1203], ["N", 0.8333, 1.0, 0.1203], ["N", 0.6667, 0.1667, 0.1203], ["N", 0.8333, 0.5, 0.1203], ["N", 0.0, 0.8333, 0.1203], ["N", 1.0, 0.3333, 0.1203], ["Ga", 0.1667, 0.6667, 0.1606], ["Ga", 0.3333, 1.0, 0.1606], ["Ga", 0.1667, 0.1667, 0.1606], ["Ga", 0.3333, 0.5, 0.1606], ["Ga", 0.5, 0.8333, 0.1606], ["Ga", 0.5, 0.3333, 0.1606], ["Ga", 0.6667, 0.6667, 0.1606], ["Ga", 0.8333, 1.0, 0.1606], ["Ga", 0.6667, 0.1667, 0.1606], ["Ga", 0.8333, 0.5, 0.1606], ["Ga", 0.0, 0.8333, 0.1606], ["Ga", 1.0, 0.3333, 0.1606], ["N", 0.0, 0.5, 0.1738], ["N", 0.1667, 0.8333, 0.1738], ["N", 0.0, 0.0, 0.1738], ["N", 0.1667, 0.3333, 0.1738], ["N", 0.3333, 0.6667, 0.1738], ["N", 0.3333, 0.1667, 0.1738], ["N", 0.5, 0.5, 0.1738], ["N", 0.6667, 0.8333, 0.1738], ["N", 0.5, 0.0, 0.1738], ["N", 0.6667, 0.3333, 0.1738], ["N", 0.8333, 0.6667, 0.1738], ["N", 0.8333, 0.1667, 0.1738], ["Ga", 0.0, 0.5, 0.2142], ["Ga", 0.1667, 0.8333, 0.2142], ["Ga", 0.0, 0.0, 0.2142], ["Ga", 0.1667, 0.3333, 0.2142], ["Ga", 0.3333, 0.6667, 0.2142], ["Ga", 0.3333, 0.1667, 0.2142], ["Ga", 0.5, 0.5, 0.2142], ["Ga", 0.6667, 0.8333, 0.2142], ["Ga", 0.5, 0.0, 0.2142], ["Ga", 0.6667, 0.3333, 0.2142], ["Ga", 0.8333, 0.6667, 0.2142], ["Ga", 0.8333, 0.1667, 0.2142], ["N", 0.1667, 0.6667, 0.2274], ["N", 0.3333, 1.0, 0.2274], ["N", 0.1667, 0.1667, 0.2274], ["N", 0.3333, 0.5, 0.2274], ["N", 0.5, 0.8333, 0.2274], ["N", 0.5, 0.3333, 0.2274], ["N", 0.6667, 0.6667, 0.2274], ["N", 0.8333, 1.0, 0.2274], ["N", 0.6667, 0.1667, 0.2274], ["N", 0.8333, 0.5, 0.2274], ["N", 0.0, 0.8333, 0.2274], ["N", 1.0, 0.3333, 0.2274], ["H", 0.3333, 1.0, 0.2484], ["H", 0.1667, 0.1667, 0.2484], ["H", 0.3333, 0.5, 0.2484], ["H", 0.5, 0.8333, 0.2484], ["H", 0.6667, 0.6667, 0.2484], ["H", 0.6667, 0.1667, 0.2484], ["H", 0.8333, 0.5, 0.2484], ["H", 0.0, 0.8333, 0.2484], ["H", 1.0, 0.3333, 0.2484], ["O", 0.1068, 0.832, 0.7084], ["Ga", 0.0322, 0.9433, 0.7799], ["Ga", 0.3194, 0.4721, 0.9472], ["O", 0.5153, 0.0008, 0.9615], ["Ga", 0.9954, 0.3314, 0.9466], ["Ga", 0.8588, 0.5232, 0.946], ["Ga", 0.8337, 0.2549, 0.7473], ["N", 0.1462, 0.1246, 0.7661], ["N", 0.6785, 0.3648, 0.9598], ["O", 0.8007, 0.744, 0.7163], ["N", 0.0003, 0.4917, 0.9622], ["O", 0.6701, 0.852, 0.9601], ["Ga", 0.0735, 0.6559, 0.6917], ["O", 0.2059, 0.6981, 0.6652], ["O", 0.2656, 0.2141, 0.8192], ["O", 0.4535, 0.4622, 0.6165], ["Ga", 0.9115, 0.0941, 0.7107], ["N", 0.2478, 0.3973, 0.7505], ["Ga", 0.5664, 0.3398, 0.7379], ["O", 0.7363, 0.5986, 0.8941], ["O", 0.7123, 0.4718, 0.7936], ["Ga", 0.8391, 0.5911, 0.8647], ["Ga", 0.0255, 0.8465, 0.9488], ["Ga", 0.0305, 0.7277, 0.7416], ["O", 0.6622, 0.8736, 0.8243], ["N", 0.5809, 0.0674, 0.8625], ["Ga", 0.6691, 0.7772, 0.6949], ["Ga", 0.7645, 0.3012, 0.6886], ["Ga", 0.4273, 0.0157, 0.8369], ["Ga", 0.2229, 0.2186, 0.7296], ["O", 0.347, 0.5291, 0.6618], ["N", 0.0212, 0.5069, 0.6154], ["O", 0.2825, 0.3155, 0.9203], ["O", 0.3243, 0.4031, 0.8657], ["O", 0.3985, 0.2269, 0.7181], ["O", 0.3506, 0.0971, 0.8614], ["Ga", 0.9691, 0.9956, 0.8908], ["O", 0.9073, 0.614, 0.666], ["O", 0.8579, 0.6822, 0.9603], ["Ga", 0.4467, 0.1981, 0.6823], ["O", 0.5372, 0.9873, 0.7261], ["N", 0.682, 0.6502, 0.6684], ["Ga", 0.0812, 0.1551, 0.8308], ["Ga", 0.6268, 0.276, 0.7923], ["N", 0.032, 0.6204, 0.9148], ["N", 0.4923, 0.7003, 0.7137], ["O", 0.3128, 0.8769, 0.895], ["N", 0.3384, 0.6603, 0.9538], ["O", 0.5623, 0.3654, 0.8422], ["Ga", 0.3461, 0.6535, 0.6868], ["Ga", 0.6539, 0.1728, 0.6338], ["O", 0.1367, 0.2998, 0.6187], ["O", 0.7658, 0.271, 0.8151], ["Ga", 0.4229, 0.4605, 0.7693], ["Ga", 0.5063, 0.5277, 0.6545], ["Ga", 0.6634, 0.7038, 0.8858], ["O", 0.6306, 0.9514, 0.9151], ["Ga", 0.5289, 0.8337, 0.7413], ["Ga", 0.3002, 0.2989, 0.6326], ["O", 0.822, 0.1794, 0.6171], ["Ga", 0.7916, 0.0142, 0.9392], ["N", 0.5084, 0.7201, 0.8776], ["Ga", 0.3544, 0.5805, 0.862], ["Ga", 0.5574, 0.7593, 0.7968], ["Ga", 0.9547, 0.385, 0.8044], ["Ga", 0.9884, 0.3312, 0.6314], ["N", 0.4912, 0.0118, 0.6183], ["Ga", 0.4374, 0.0646, 0.8929], ["O", 0.4811, 0.4742, 0.9588], ["O", 0.0398, 0.7391, 0.8616], ["N", 0.5975, 0.1558, 0.6721], ["O", 0.8814, 0.363, 0.6578], ["Ga", 0.07, 0.2507, 0.771], ["O", 0.6647, 0.8093, 0.7637], ["O", 0.9649, 0.0903, 0.9224], ["N", 0.7536, 0.9708, 0.6908], ["O", 0.2884, 0.0364, 0.6682], ["Ga", 0.3074, 0.1395, 0.7881], ["O", 0.4566, 0.2995, 0.7728], ["N", 0.9169, 0.7502, 0.7697], ["Ga", 0.1046, 0.9751, 0.6856], ["O", 0.0651, 0.3721, 0.9079], ["O", 0.0419, 0.8974, 0.911], ["O", 0.6495, 0.8315, 0.6167], ["N", 0.0897, 0.1428, 0.8685], ["O", 0.6682, 0.392, 0.7021], ["O", 0.4646, 0.1148, 0.8042], ["O", 0.479, 0.8361, 0.6677], ["Ga", 0.8513, 0.7487, 0.648], ["O", 0.1793, 0.5653, 0.8607], ["Ga", 0.2864, 0.826, 0.7841], ["O", 0.5875, 0.5192, 0.7455], ["O", 0.2974, 0.1452, 0.6145], ["O", 0.8976, 0.1231, 0.75], ["Ga", 0.6264, 0.9238, 0.8741], ["O", 0.9251, 0.5736, 0.7187], ["O", 0.8355, 0.6447, 0.6161], ["O", 0.3048, 0.8278, 0.8243], ["N", 0.7923, 0.8918, 0.8738], ["O", 0.6717, 0.2645, 0.7552], ["O", 0.0017, 0.9123, 0.6535], ["N", 0.791, 0.668, 0.8325], ["Ga", 0.3157, 0.0004, 0.6324], ["Ga", 0.1435, 0.6871, 0.8404], ["Ga", 0.169, 0.2973, 0.8906], ["N", 0.1721, 0.8244, 0.9606], ["O", 0.3433, 0.6975, 0.6138], ["Ga", 0.8591, 0.4975, 0.6336], ["N", 0.8147, 0.1781, 0.9569], ["O", 0.0261, 0.0005, 0.9649], ["O", 0.9727, 0.9739, 0.815], ["O", 0.1765, 0.5765, 0.7091], ["Ga", 0.1576, 0.6599, 0.9466], ["N", 0.8573, 0.429, 0.8662], ["O", 0.6918, 0.3448, 0.6174], ["Ga", 0.8819, 0.6311, 0.8016], ["Ga", 0.5931, 0.9924, 0.6904], ["O", 0.2083, 0.9395, 0.7842], ["O", 0.8685, 0.258, 0.7103], ["N", 0.9939, 0.3896, 0.7664], ["Ga", 0.1243, 0.7991, 0.8966], ["Ga", 0.7798, 0.5861, 0.697], ["Ga", 0.7357, 0.6997, 0.7519], ["N", 0.092, 0.1249, 0.7016], ["Ga", 0.5048, 0.846, 0.6308], ["Ga", 0.8103, 0.853, 0.8352], ["Ga", 0.1567, 0.1717, 0.9478], ["Ga", 0.0133, 0.4838, 0.8887], ["Ga", 0.7121, 0.2629, 0.8533], ["O", 0.166, 0.6937, 0.7586], ["O", 0.1806, 0.8339, 0.6154], ["Ga", 0.1785, 0.6705, 0.629], ["O", 0.324, 0.1813, 0.9621], ["O", 0.0162, 0.5802, 0.8125], ["N", 0.1491, 0.3271, 0.9633], ["Ga", 0.3737, 0.2694, 0.8508], ["N", 0.4828, 0.565, 0.8028], ["O", 0.423, 0.3278, 0.6613], ["O", 0.4412, 0.8109, 0.7767], ["Ga", 0.4926, 0.3134, 0.9431], ["Ga", 0.6091, 0.5198, 0.8194], ["Ga", 0.6444, 0.1822, 0.9445], ["O", 0.0401, 0.2732, 0.8105], ["Ga", 0.5024, 0.8415, 0.944], ["Ga", 0.1569, 0.5161, 0.7451], ["N", 0.5345, 0.2074, 0.9172]]}, "structure_after_r2scan": {"lattice_angstrom": [[9.567, 5.524, 0.0], [-9.567, 5.524, 0.0], [0.0, 0.0, 48.504]], "sites_fractional": [["Ga", 0.0014, 0.5013, 0.5773], ["Ga", 0.1674, 0.8334, 0.5779], ["Ga", 0.9993, 0.001, 0.5728], ["Ga", 0.162, 0.333, 0.5795], ["Ga", 0.3352, 0.6701, 0.5769], ["Ga", 0.3321, 0.1654, 0.5776], ["Ga", 0.495, 0.4976, 0.5806], ["Ga", 0.6611, 0.8306, 0.5801], ["Ga", 0.4964, 0.001, 0.5793], ["Ga", 0.6678, 0.3353, 0.5794], ["Ga", 0.8292, 0.6629, 0.5794], ["Ga", 0.8272, 0.1649, 0.5789], ["N", 0.1665, 0.6682, 0.5641], ["N", 0.3307, 0.0001, 0.5645], ["N", 0.1658, 0.1693, 0.565], ["N", 0.3289, 0.4979, 0.5658], ["N", 0.5009, 0.8375, 0.5645], ["N", 0.4998, 0.3333, 0.566], ["N", 0.6628, 0.6639, 0.5665], ["N", 0.8307, 0.9989, 0.566], ["N", 0.6637, 0.167, 0.5653], ["N", 0.8329, 0.5002, 0.565], ["N", 0.9976, 0.8322, 0.5659], ["N", 0.9967, 0.3298, 0.5653], ["Ga", 0.1669, 0.6668, 0.5245], ["Ga", 0.3338, 1.0, 0.5248], ["Ga", 0.1681, 0.1688, 0.5243], ["Ga", 0.3331, 0.4997, 0.5254], ["Ga", 0.5004, 0.8345, 0.5249], ["Ga", 0.501, 0.3341, 0.5256], ["Ga", 0.6656, 0.666, 0.5259], ["Ga", 0.831, 0.9997, 0.5248], ["Ga", 0.6658, 0.1668, 0.5253], ["Ga", 0.8329, 0.4996, 0.5251], ["Ga", 0.9996, 0.8314, 0.5246], ["Ga", 0.9998, 0.3328, 0.5251], ["N", 0.0, 0.5, 0.5117], ["N", 0.1667, 0.8333, 0.5117], ["N", 0.0, 0.0, 0.5117], ["N", 0.1667, 0.3333, 0.5117], ["N", 0.3333, 0.6667, 0.5117], ["N", 0.3333, 0.1667, 0.5117], ["N", 0.5, 0.5, 0.5117], ["N", 0.6667, 0.8333, 0.5117], ["N", 0.5, 0.0, 0.5117], ["N", 0.6667, 0.3333, 0.5117], ["N", 0.8333, 0.6667, 0.5117], ["N", 0.8333, 0.1667, 0.5117], ["Ga", 0.0, 0.5, 0.4714], ["Ga", 0.1667, 0.8333, 0.4714], ["Ga", 0.0, 0.0, 0.4714], ["Ga", 0.1667, 0.3333, 0.4714], ["Ga", 0.3333, 0.6667, 0.4714], ["Ga", 0.3333, 0.1667, 0.4714], ["Ga", 0.5, 0.5, 0.4714], ["Ga", 0.6667, 0.8333, 0.4714], ["Ga", 0.5, 0.0, 0.4714], ["Ga", 0.6667, 0.3333, 0.4714], ["Ga", 0.8333, 0.6667, 0.4714], ["Ga", 0.8333, 0.1667, 0.4714], ["N", 0.1667, 0.6667, 0.4582], ["N", 0.3333, 1.0, 0.4582], ["N", 0.1667, 0.1667, 0.4582], ["N", 0.3333, 0.5, 0.4582], ["N", 0.5, 0.8333, 0.4582], ["N", 0.5, 0.3333, 0.4582], ["N", 0.6667, 0.6667, 0.4582], ["N", 0.8333, 1.0, 0.4582], ["N", 0.6667, 0.1667, 0.4582], ["N", 0.8333, 0.5, 0.4582], ["N", 0.0, 0.8333, 0.4582], ["N", 1.0, 0.3333, 0.4582], ["Ga", 0.1667, 0.6667, 0.4178], ["Ga", 0.3333, 1.0, 0.4178], ["Ga", 0.1667, 0.1667, 0.4178], ["Ga", 0.3333, 0.5, 0.4178], ["Ga", 0.5, 0.8333, 0.4178], ["Ga", 0.5, 0.3333, 0.4178], ["Ga", 0.6667, 0.6667, 0.4178], ["Ga", 0.8333, 1.0, 0.4178], ["Ga", 0.6667, 0.1667, 0.4178], ["Ga", 0.8333, 0.5, 0.4178], ["Ga", 0.0, 0.8333, 0.4178], ["Ga", 1.0, 0.3333, 0.4178], ["N", 0.0, 0.5, 0.4046], ["N", 0.1667, 0.8333, 0.4046], ["N", 0.0, 0.0, 0.4046], ["N", 0.1667, 0.3333, 0.4046], ["N", 0.3333, 0.6667, 0.4046], ["N", 0.3333, 0.1667, 0.4046], ["N", 0.5, 0.5, 0.4046], ["N", 0.6667, 0.8333, 0.4046], ["N", 0.5, 0.0, 0.4046], ["N", 0.6667, 0.3333, 0.4046], ["N", 0.8333, 0.6667, 0.4046], ["N", 0.8333, 0.1667, 0.4046], ["Ga", 0.0, 0.5, 0.3643], ["Ga", 0.1667, 0.8333, 0.3643], ["Ga", 0.0, 0.0, 0.3643], ["Ga", 0.1667, 0.3333, 0.3643], ["Ga", 0.3333, 0.6667, 0.3643], ["Ga", 0.3333, 0.1667, 0.3643], ["Ga", 0.5, 0.5, 0.3643], ["Ga", 0.6667, 0.8333, 0.3643], ["Ga", 0.5, 0.0, 0.3643], ["Ga", 0.6667, 0.3333, 0.3643], ["Ga", 0.8333, 0.6667, 0.3643], ["Ga", 0.8333, 0.1667, 0.3643], ["N", 0.1667, 0.6667, 0.3511], ["N", 0.3333, 1.0, 0.3511], ["N", 0.1667, 0.1667, 0.3511], ["N", 0.3333, 0.5, 0.3511], ["N", 0.5, 0.8333, 0.3511], ["N", 0.5, 0.3333, 0.3511], ["N", 0.6667, 0.6667, 0.3511], ["N", 0.8333, 1.0, 0.3511], ["N", 0.6667, 0.1667, 0.3511], ["N", 0.8333, 0.5, 0.3511], ["N", 0.0, 0.8333, 0.3511], ["N", 1.0, 0.3333, 0.3511], ["H", 0.3333, 1.0, 0.3301], ["H", 0.1667, 0.1667, 0.3301], ["H", 0.3333, 0.5, 0.3301], ["H", 0.5, 0.8333, 0.3301], ["H", 0.6667, 0.6667, 0.3301], ["H", 0.6667, 0.1667, 0.3301], ["H", 0.8333, 0.5, 0.3301], ["H", 0.0, 0.8333, 0.3301], ["H", 1.0, 0.3333, 0.3301], ["Ga", 0.0021, 0.4981, 0.0013], ["Ga", 0.1719, 0.8319, 0.9991], ["Ga", 0.0049, 0.0004, 0.0031], ["Ga", 0.1631, 0.3315, 0.0023], ["Ga", 0.3362, 0.6652, 0.9979], ["Ga", 0.3339, 0.1662, 0.0005], ["Ga", 0.5022, 0.4965, 0.9985], ["Ga", 0.6706, 0.8352, 0.9989], ["Ga", 0.5002, 0.0001, 1.0], ["Ga", 0.6734, 0.342, 0.9992], ["Ga", 0.8391, 0.6695, 0.9997], ["Ga", 0.8299, 0.1681, 0.9981], ["N", 0.1728, 0.6649, 0.0134], ["N", 0.3356, 0.0009, 0.0133], ["N", 0.17, 0.1682, 0.0148], ["N", 0.3372, 0.5007, 0.0124], ["N", 0.5015, 0.8318, 0.0122], ["N", 0.5027, 0.3338, 0.013], ["N", 0.6684, 0.6664, 0.0114], ["N", 0.835, 0.0026, 0.0124], ["N", 0.6665, 0.1695, 0.0127], ["N", 0.8377, 0.5047, 0.0139], ["N", 0.0033, 0.8324, 0.0141], ["N", 0.9951, 0.3284, 0.0144], ["Ga", 0.168, 0.6667, 0.0532], ["Ga", 0.3335, 0.0, 0.0533], ["Ga", 0.1677, 0.1672, 0.0543], ["Ga", 0.3345, 0.5012, 0.053], ["Ga", 0.4995, 0.8326, 0.0529], ["Ga", 0.5006, 0.3335, 0.0532], ["Ga", 0.6669, 0.6665, 0.0526], ["Ga", 0.8331, 0.001, 0.0531], ["Ga", 0.6669, 0.1675, 0.0529], ["Ga", 0.8337, 0.5006, 0.0536], ["Ga", 0.0005, 0.8323, 0.0537], ["Ga", 0.9985, 0.3322, 0.0539], ["N", 0.0, 0.5, 0.0667], ["N", 0.1667, 0.8333, 0.0667], ["N", 0.0, 0.0, 0.0667], ["N", 0.1667, 0.3333, 0.0667], ["N", 0.3333, 0.6667, 0.0667], ["N", 0.3333, 0.1667, 0.0667], ["N", 0.5, 0.5, 0.0667], ["N", 0.6667, 0.8333, 0.0667], ["N", 0.5, 0.0, 0.0667], ["N", 0.6667, 0.3333, 0.0667], ["N", 0.8333, 0.6667, 0.0667], ["N", 0.8333, 0.1667, 0.0667], ["Ga", 0.0, 0.5, 0.1071], ["Ga", 0.1667, 0.8333, 0.1071], ["Ga", 0.0, 0.0, 0.1071], ["Ga", 0.1667, 0.3333, 0.1071], ["Ga", 0.3333, 0.6667, 0.1071], ["Ga", 0.3333, 0.1667, 0.1071], ["Ga", 0.5, 0.5, 0.1071], ["Ga", 0.6667, 0.8333, 0.1071], ["Ga", 0.5, 0.0, 0.1071], ["Ga", 0.6667, 0.3333, 0.1071], ["Ga", 0.8333, 0.6667, 0.1071], ["Ga", 0.8333, 0.1667, 0.1071], ["N", 0.1667, 0.6667, 0.1203], ["N", 0.3333, 1.0, 0.1203], ["N", 0.1667, 0.1667, 0.1203], ["N", 0.3333, 0.5, 0.1203], ["N", 0.5, 0.8333, 0.1203], ["N", 0.5, 0.3333, 0.1203], ["N", 0.6667, 0.6667, 0.1203], ["N", 0.8333, 1.0, 0.1203], ["N", 0.6667, 0.1667, 0.1203], ["N", 0.8333, 0.5, 0.1203], ["N", 0.0, 0.8333, 0.1203], ["N", 1.0, 0.3333, 0.1203], ["Ga", 0.1667, 0.6667, 0.1606], ["Ga", 0.3333, 1.0, 0.1606], ["Ga", 0.1667, 0.1667, 0.1606], ["Ga", 0.3333, 0.5, 0.1606], ["Ga", 0.5, 0.8333, 0.1606], ["Ga", 0.5, 0.3333, 0.1606], ["Ga", 0.6667, 0.6667, 0.1606], ["Ga", 0.8333, 1.0, 0.1606], ["Ga", 0.6667, 0.1667, 0.1606], ["Ga", 0.8333, 0.5, 0.1606], ["Ga", 0.0, 0.8333, 0.1606], ["Ga", 1.0, 0.3333, 0.1606], ["N", 0.0, 0.5, 0.1738], ["N", 0.1667, 0.8333, 0.1738], ["N", 0.0, 0.0, 0.1738], ["N", 0.1667, 0.3333, 0.1738], ["N", 0.3333, 0.6667, 0.1738], ["N", 0.3333, 0.1667, 0.1738], ["N", 0.5, 0.5, 0.1738], ["N", 0.6667, 0.8333, 0.1738], ["N", 0.5, 0.0, 0.1738], ["N", 0.6667, 0.3333, 0.1738], ["N", 0.8333, 0.6667, 0.1738], ["N", 0.8333, 0.1667, 0.1738], ["Ga", 0.0, 0.5, 0.2142], ["Ga", 0.1667, 0.8333, 0.2142], ["Ga", 0.0, 0.0, 0.2142], ["Ga", 0.1667, 0.3333, 0.2142], ["Ga", 0.3333, 0.6667, 0.2142], ["Ga", 0.3333, 0.1667, 0.2142], ["Ga", 0.5, 0.5, 0.2142], ["Ga", 0.6667, 0.8333, 0.2142], ["Ga", 0.5, 0.0, 0.2142], ["Ga", 0.6667, 0.3333, 0.2142], ["Ga", 0.8333, 0.6667, 0.2142], ["Ga", 0.8333, 0.1667, 0.2142], ["N", 0.1667, 0.6667, 0.2274], ["N", 0.3333, 1.0, 0.2274], ["N", 0.1667, 0.1667, 0.2274], ["N", 0.3333, 0.5, 0.2274], ["N", 0.5, 0.8333, 0.2274], ["N", 0.5, 0.3333, 0.2274], ["N", 0.6667, 0.6667, 0.2274], ["N", 0.8333, 1.0, 0.2274], ["N", 0.6667, 0.1667, 0.2274], ["N", 0.8333, 0.5, 0.2274], ["N", 0.0, 0.8333, 0.2274], ["N", 1.0, 0.3333, 0.2274], ["H", 0.3333, 1.0, 0.2484], ["H", 0.1667, 0.1667, 0.2484], ["H", 0.3333, 0.5, 0.2484], ["H", 0.5, 0.8333, 0.2484], ["H", 0.6667, 0.6667, 0.2484], ["H", 0.6667, 0.1667, 0.2484], ["H", 0.8333, 0.5, 0.2484], ["H", 0.0, 0.8333, 0.2484], ["H", 1.0, 0.3333, 0.2484], ["O", 0.1061, 0.8255, 0.7097], ["Ga", 0.0301, 0.9345, 0.7809], ["Ga", 0.3218, 0.4705, 0.9472], ["O", 0.5188, 0.9988, 0.9619], ["Ga", 0.9984, 0.3305, 0.9468], ["Ga", 0.8617, 0.5223, 0.9455], ["Ga", 0.8323, 0.2477, 0.7478], ["N", 0.1438, 0.1159, 0.7675], ["N", 0.681, 0.3633, 0.9598], ["O", 0.7976, 0.7398, 0.7172], ["N", 0.0024, 0.4904, 0.9625], ["O", 0.6723, 0.851, 0.9604], ["Ga", 0.0705, 0.6497, 0.6931], ["O", 0.2, 0.6918, 0.6661], ["O", 0.2644, 0.2033, 0.8202], ["O", 0.4516, 0.4583, 0.6171], ["Ga", 0.9078, 0.0861, 0.7111], ["N", 0.2445, 0.3879, 0.7516], ["Ga", 0.5647, 0.3341, 0.7387], ["O", 0.7402, 0.597, 0.8957], ["O", 0.7091, 0.4625, 0.7948], ["Ga", 0.838, 0.5846, 0.8658], ["Ga", 0.0292, 0.8451, 0.9487], ["Ga", 0.0279, 0.7198, 0.7429], ["O", 0.6548, 0.8603, 0.8262], ["N", 0.5787, 0.0602, 0.8631], ["Ga", 0.665, 0.774, 0.6962], ["Ga", 0.7622, 0.2965, 0.6897], ["Ga", 0.4252, 0.0073, 0.8373], ["Ga", 0.22, 0.2095, 0.731], ["O", 0.3423, 0.5267, 0.662], ["N", 0.0197, 0.5047, 0.6161], ["O", 0.2853, 0.3137, 0.9205], ["O", 0.3257, 0.3973, 0.8661], ["O", 0.3962, 0.2207, 0.7191], ["O", 0.3479, 0.0858, 0.8625], ["Ga", 0.9701, 0.9904, 0.891], ["O", 0.9027, 0.608, 0.6669], ["O", 0.8621, 0.6809, 0.9607], ["Ga", 0.445, 0.1944, 0.6833], ["O", 0.5379, 0.9834, 0.7276], ["N", 0.6776, 0.6451, 0.6695], ["Ga", 0.0801, 0.1468, 0.8312], ["Ga", 0.625, 0.2675, 0.7926], ["N", 0.0325, 0.6163, 0.9152], ["N", 0.4882, 0.6919, 0.7148], ["O", 0.3152, 0.8705, 0.8979], ["N", 0.341, 0.6585, 0.9545], ["O", 0.5618, 0.3538, 0.8439], ["Ga", 0.345, 0.6493, 0.6884], ["Ga", 0.6536, 0.1701, 0.6351], ["O", 0.1363, 0.2992, 0.6189], ["O", 0.7633, 0.2636, 0.8159], ["Ga", 0.4207, 0.4523, 0.77], ["Ga", 0.5016, 0.5238, 0.656], ["Ga", 0.6648, 0.6994, 0.8867], ["O", 0.6327, 0.9482, 0.9152], ["Ga", 0.5252, 0.8254, 0.742], ["Ga", 0.2989, 0.2961, 0.6334], ["O", 0.8215, 0.1774, 0.6171], ["Ga", 0.7925, 0.0124, 0.9389], ["N", 0.5072, 0.7131, 0.8796], ["Ga", 0.3556, 0.5748, 0.8627], ["Ga", 0.5532, 0.749, 0.7977], ["Ga", 0.9518, 0.3755, 0.805], ["Ga", 0.9862, 0.3283, 0.632], ["N", 0.491, 0.0108, 0.6189], ["Ga", 0.4419, 0.0576, 0.8932], ["O", 0.4823, 0.472, 0.9594], ["O", 0.0403, 0.7329, 0.8622], ["N", 0.5954, 0.1522, 0.6731], ["O", 0.8762, 0.356, 0.6581], ["Ga", 0.0675, 0.2426, 0.7717], ["O", 0.6624, 0.8018, 0.7651], ["O", 0.9669, 0.0854, 0.9229], ["N", 0.7522, 0.9675, 0.6905], ["O", 0.2867, 0.0326, 0.669], ["Ga", 0.3053, 0.1306, 0.7887], ["O", 0.454, 0.2912, 0.7737], ["N", 0.9137, 0.7416, 0.7708], ["Ga", 0.1025, 0.9677, 0.6869], ["O", 0.0677, 0.3692, 0.9084], ["O", 0.0444, 0.8934, 0.9111], ["O", 0.6472, 0.8299, 0.617], ["N", 0.0921, 0.1376, 0.869], ["O", 0.6648, 0.3867, 0.7029], ["O", 0.4639, 0.1072, 0.8049], ["O", 0.4735, 0.8347, 0.6683], ["Ga", 0.8466, 0.7425, 0.6495], ["O", 0.1794, 0.5594, 0.8616], ["Ga", 0.2831, 0.8163, 0.7848], ["O", 0.5874, 0.5126, 0.7468], ["O", 0.2956, 0.142, 0.6151], ["O", 0.896, 0.1163, 0.7504], ["Ga", 0.6255, 0.916, 0.8731], ["O", 0.9204, 0.5678, 0.7196], ["O", 0.8343, 0.6425, 0.6168], ["O", 0.3033, 0.8192, 0.8252], ["N", 0.7927, 0.8869, 0.8745], ["O", 0.6718, 0.2601, 0.7557], ["O", 0.9991, 0.9047, 0.655], ["N", 0.7876, 0.6585, 0.8337], ["Ga", 0.3156, 0.9978, 0.6335], ["Ga", 0.1411, 0.6782, 0.8407], ["Ga", 0.1705, 0.2939, 0.8906], ["N", 0.1739, 0.8214, 0.961], ["O", 0.3421, 0.6965, 0.6143], ["Ga", 0.8579, 0.4948, 0.6346], ["N", 0.8176, 0.1765, 0.957], ["O", 0.0326, 0.9991, 0.9654], ["O", 0.9698, 0.965, 0.816], ["O", 0.1737, 0.5708, 0.7102], ["Ga", 0.1605, 0.6583, 0.9466], ["N", 0.8518, 0.4205, 0.8683], ["O", 0.6913, 0.3418, 0.6178], ["Ga", 0.8784, 0.6219, 0.8026], ["Ga", 0.5918, 0.9878, 0.6917], ["O", 0.2061, 0.9303, 0.7855], ["O", 0.8688, 0.2553, 0.7108], ["N", 0.9922, 0.3813, 0.7673], ["Ga", 0.1269, 0.795, 0.8968], ["Ga", 0.775, 0.581, 0.6981], ["Ga", 0.734, 0.694, 0.7528], ["N", 0.0884, 0.1139, 0.7034], ["Ga", 0.5035, 0.8439, 0.6319], ["Ga", 0.8076, 0.8436, 0.8359], ["Ga", 0.1588, 0.1702, 0.9478], ["Ga", 0.0137, 0.479, 0.8889], ["Ga", 0.7052, 0.2595, 0.8535], ["O", 0.1611, 0.6835, 0.7599], ["O", 0.1813, 0.8321, 0.616], ["Ga", 0.1774, 0.6674, 0.6301], ["O", 0.3268, 0.1809, 0.9624], ["O", 0.0113, 0.5695, 0.8137], ["N", 0.1515, 0.3253, 0.9635], ["Ga", 0.3712, 0.2584, 0.8518], ["N", 0.4796, 0.5545, 0.804], ["O", 0.4184, 0.324, 0.6624], ["O", 0.4363, 0.7991, 0.7776], ["Ga", 0.4947, 0.3104, 0.9428], ["Ga", 0.6063, 0.5087, 0.8205], ["Ga", 0.6472, 0.1808, 0.9446], ["O", 0.0382, 0.2651, 0.8114], ["Ga", 0.5042, 0.8392, 0.9437], ["Ga", 0.1549, 0.5073, 0.7459], ["N", 0.5355, 0.2023, 0.9175]]}, "definitions": "The barrier for holes is the channel's valence edge less the insulator's, and that for electrons is the insulator's conduction edge less the channel's. By our own rule, the glass's valence edge passes over one filled level for every 20 anions, which in oxides usually puts it 0.2 to 0.7 eV under the highest, and with nitrogen can put it further. Its conduction edge passes over up to as many empty levels that are spread over fewer than ten atoms.", "run_times": ["r²SCAN and HSE06 on the channel's crystal (4 atoms): 11 s on 16 vCPUs (Intel Xeon).", "melt, quench and vibrations of the glass with PET-MAD, 6 runs (129 atoms): 2,944 to 3,300 s each on 4 vCPUs (AMD EPYC).", "r²SCAN relaxation of the glass in the DFT code, 6 runs (129 atoms): 248 to 1,184 s each on 16 vCPUs (Intel Xeon).", "levels of the glass in the DFT code, once with HSE06 and twice with dielectric-dependent PBE0, 6 runs (129 atoms): 490 to 1,210 s each on 16 vCPUs (AMD EPYC, Intel Xeon).", "melt and quench of the insulator on the channel with PET-MAD, 10 runs (314 atoms): 1,257 to 2,028 s each on 16 vCPUs (AMD EPYC, Intel Xeon).", "r²SCAN relaxation of the stack in the DFT code, 10 runs (404 atoms): 375 to 792 s each on 16 vCPUs (AMD EPYC, Intel Xeon)."]}